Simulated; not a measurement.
{"formula": "Ag2ZrTeO6", "space_group": "R-3", "property": "effective masses", "method": {"name": "r²SCAN without spin–orbit coupling or phonons, as the bare bands' conductivity masses, averaged over each edge's carriers at 300 K", "program": "The DFT code and BoltzTraP2 26.3.1", "known_error": "In our tests against HSE06 with spin–orbit coupling, r²SCAN's mean masses were 8% off for the electrons of 12 semiconductors and 13% off for the holes of nine, which were mostly too light."}, "notes": ["A carrier's mass is the harmonic mean over directions.", "The distance to the next band is the least at one k-point, among the states within 0.1 eV of the edge.", "Spin–orbit coupling on its heavy atoms can change the masses markedly.", "Coordinates of k are in the reciprocal axes of the conventional cell.", "The remaining notes are on the crystal's structure and ground state.", "r²SCAN puts Cu's and Ag's filled d levels too high, so such a compound's gap is typically 0.8 to 1.5 eV too narrow, and can close."], "structure": {"cell": {"a": 5.553, "c": 13.817}, "sites": [["Ag", "6c", 0, 0, 0.2497], ["Zr", "3a", 0, 0, 0], ["Te", "3b", 0, 0, 0.5], ["O", "18f", 0.0159, 0.438, 0.2467]], "relaxed_in": "r²SCAN", "starting_structure": "a calculated one, made by putting other elements into a structure from the Materials Project or the Crystallography Open Database and relaxing it with the learned potential PET-OMat"}, "values": {"electron_mass_mₑ": 0.36, "electron_masses_by_direction_mₑ": {"in the ab plane": 0.36, "along c": 0.38}, "electron_density_of_states_mass_mₑ": 0.36, "effective_density_of_conduction_states_at_300_K_per_cm3": 5.4e+18, "conduction_bottom_at": "Γ", "distance_to_the_next_conduction_band_eV": 1.96, "hole_mass_mₑ": 2.9, "hole_masses_by_direction_mₑ": {"in the ab plane": 2.3, "along c": 6.0}, "hole_density_of_states_mass_mₑ": 8.0, "effective_density_of_valence_states_at_300_K_per_cm3": 5.7e+20, "valence_top_at": "zone-boundary point k = (0.5, 0, 0.5)", "distance_to_the_next_valence_band_eV": 0.06}, "ground_state": {"method": "r²SCAN", "program": "dft", "energy_above_hull_meV_per_atom": 2, "magnetic_order": "none"}, "run_times": {"this_property": ["r²SCAN single point with band energies, 2 runs (10 atoms, 4×4×4 k-mesh): 5 s (bands at 1 k-point) and 9 s (bands at 74 k-points) on 4 vCPUs (AMD EPYC).", "r²SCAN single point with band energies, 4 runs (10 atoms, 4×4×4 k-mesh): from 8 s (bands at 320 k-points) to 10 s (bands at 266 k-points) on 16 vCPUs (AMD EPYC), summing to 37 s.", "BoltzTraP2, band interpolation and Boltzmann transport (10 atoms, 6 bands, 596 irreducible k-points): 10 s on 4 vCPUs (AMD EPYC).", "Together these used 11 vCPU-minutes."]}}